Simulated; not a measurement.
{"formula": "NbS3", "space_group": "P2_1/m", "property": "plasma frequency and Fermi velocity", "method": {"name": "r²SCAN+rVV10", "program": "The DFT code and BoltzTraP2 26.3.1", "known_error": "In our tests on 28 metals, its plasma frequencies missed the measured ones by 13% in the median and were mostly too high, most of all in the magnets Fe and FeSn, at 1.7 and 2.6 times the measured."}, "notes": ["BoltzTraP2 interpolated the bands from 959 irreducible k-points. The sums over the Fermi surface are at 300 K, without spin–orbit coupling. The plasma frequency is Drude's, unscreened. All electrons are taken to have one mean free path λ, which isn't calculated. Correlations that make electrons heavier are left out."], "caution": "Some of these results are doubtful; see the notes after them.", "structure": {"cell": {"a": 9.588, "b": 3.356, "c": 14.762, "beta": 107.65}, "sites": [["Nb", "2e", 0.024, 0.25, 0.3814], ["Nb", "2e", 0.3384, 0.25, 0.0404], ["Nb", "2e", 0.3949, 0.25, 0.7036], ["S", "2e", 0.1275, 0.25, 0.5645], ["S", "2e", 0.4038, 0.25, 0.2235], ["S", "2e", 0.461, 0.25, 0.9053], ["S", "2e", 0.5835, 0.25, 0.4143], ["S", "2e", 0.7713, 0.25, 0.2527], ["S", "2e", 0.7721, 0.25, 0.6016], ["S", "2e", 0.8272, 0.25, 0.0691], ["S", "2e", 0.8404, 0.25, 0.9321], ["S", "2e", 0.9322, 0.25, 0.7342]], "relaxed_in": "r²SCAN+rVV10", "starting_structure": "a calculated one from the Materials Project"}, "values": {"plasma_frequency_eV": 1.92, "rms_fermi_velocity_1e5_m_per_s": 4.84, "resistivity_times_mean_free_path_1e-16_ohm_m2": 64.3, "lowest_plasma_frequency_eV": 0.18, "highest_plasma_frequency_eV": 3.28, "resistivity_times_mean_free_path_along_best_axis_1e-16_ohm_m2": 22.1, "resistivity_times_mean_free_path_along_worst_axis_1e-16_ohm_m2": null}, "ground_state": {"method": "r²SCAN+rVV10", "program": "dft", "energy_above_hull_meV_per_atom": 0, "magnetic_order": "none"}, "notes_on_the_results": {"notes": ["The plasma frequency is 3.28 eV along b, 0.55 along a and 0.18 normal to the ab plane, with a root mean square of 1.92.", "The resistivity times λ is 22.1 × 10⁻¹⁶ Ω m² along b, 821 along a and 7400 normal to the ab plane, with a harmonic mean of 64.3. A product of over 999 isn't given as a value, since it is only rough, and the k-mesh's noise can make it far too low.", "A plasma frequency under 0.2 eV may be mostly the k-mesh's noise.", "Its free electrons move almost only along one direction. Such a metal often opens a gap by a Peierls distortion, which needs a larger cell or less symmetry than the relaxation allows."]}, "run_times": {"this_property": ["r²SCAN+rVV10 single point with band energies, 7 runs (24 atoms, 96 k-points): from 41 s to 2.1 min (both of those: bands at 320 k-points) on 16 vCPUs, summing to 8.9 min.", "BoltzTraP2, band interpolation and Boltzmann transport, 4 runs (24 atoms, 5 bands): from 2 s (52 irreducible k-points) to 6 s (959 irreducible k-points) on 4 vCPUs (Intel Xeon), summing to 13 s.", "Together these used 2.4 vCPU-hours."]}}